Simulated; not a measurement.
{"formula": "CaMoO3", "space_group": "P2_1/c", "property": "altermagnetism and spin splitting", "method": {"name": "r²SCAN+U (U = 2.7 eV on Mo)", "program": "dft", "known_error": "Its classing of a given order agreed with a second analysis for all 137 antiferromagnets in our tests, and r²SCAN overstated the largest splitting by 40% in the one metal that we set against photoemission (Yang et al., arXiv:2405.12575)."}, "notes": ["In the calculated order, spins are parallel out to 3.86 Å, and opposed in all of the Mo1–Mo1 pairs at 3.95 Å and in all of the Mo2–Mo2 pairs at 3.95 Å. An element's sites are numbered as they come in the structure. The real crystal's pattern can be another.", "A mean splitting is over a k-mesh with points where symmetry allows no splitting, which in our tests made it typically 5% too low, and can hide most of a small one.", "The search can miss an order that alternates from cell to cell, which would be no altermagnet. In our tests on 166 altermagnets that such a search had put below all other sorts of order, a missed one cut that lead by over 25% in a quarter of them, and lay below the altermagnet in two.", "The remaining notes are on the crystal's structure and ground state.", "The gap in r²SCAN+U may be too narrow, but a U on Mo or W can also open a gap in a crystal that is really a metal.", "r²SCAN+U can choose the wrong magnetic order, or give one to a crystal that really has none.", "With a U, an order of the d orbitals can distort a crystal far more than it really does."], "values": {"is_altermagnet": true, "largest_spin_moment_within_a_sphere_μB": 1.05, "wave_type": "d", "mean_splitting_in_the_top_1_eV_of_filled_states_eV": 0.016, "mean_splitting_in_the_bottom_1_eV_of_empty_states_eV": 0.022, "largest_splitting_in_those_filled_states_eV": 0.089, "is_clearly_below_other_sorts_of_order": true, "best_other_order_less_best_altermagnet_meV_per_magnetic_atom": 14}, "structure": {"cell": {"a": 7.711, "b": 5.466, "c": 5.692, "beta": 90.03}, "sites": [["Ca", "4e", 0.2498, 0.0164, 0.4458], ["Mo", "2a", 0, 0, 0], ["Mo", "2b", 0.5, 0, 0], ["O", "4e", 0.0518, 0.1933, 0.7089], ["O", "4e", 0.2497, 0.5951, 0.5308], ["O", "4e", 0.4514, 0.2037, 0.6957]], "relaxed_in": "r²SCAN+U (U = 2.7 eV on Mo)", "starting_structure": "a measured one from the Crystallography Open Database"}, "ground_state": {"method": "r²SCAN+U", "program": "dft", "energy_above_hull_meV_per_atom": 0, "magnetic_order": "antiferromagnetic"}, "notes_on_the_results": {"notes": ["It is an altermagnet, of d-wave type. No translation or inversion takes one spin's atoms to the other's, but a twofold screw rotation does. So the two spins' bands are split, with a sign that changes across two surfaces through Γ. Of the orders that were searched, the best that isn't an altermagnet lies 14 meV per Mo higher. That compares the best order of each sort on the structure and k-points of the search's rougher runs, and so leaves out what each gains by relaxing.", "The splittings leave out spin–orbit coupling, and are between each band and the same band of the other spin at its k-point. The largest splitting found in the top 1 eV of the filled states is 0.089 eV, between −0.41 and −0.33 eV from the valence top, at a point near k = (0.17, 0.25, −0.25). Bands are paired in order of energy, which understates a splitting where they cross. Here k is in the reciprocal axes of the conventional cell.", "Its class and wave type belong to the distorted crystal, and can be others in space group Pnma, with which the relaxation began.", "The remaining notes are on the crystal's structure and ground state.", "The crystal's structure is within 0.1 Å of space group Pnma.", "The crystal's relaxation began in space group Pnma with 20 atoms in the primitive cell, and didn't keep that symmetry."]}}